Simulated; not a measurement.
{"formula": "Ca5AsN5", "space_group": "Pbcm", "property": "electric field gradients and quadrupole couplings", "method": {"name": "r²SCAN", "program": "dft", "known_error": "In our tests on 74 crystals, 83 quadrupole couplings of various elements lay typically 10% from the measured ones, and within 25% four times in five, though small ones can be far off."}, "notes": ["The gradients are for atoms at rest. Vzz is the tensor's principal value of largest size. A coupling is the size of eQVzz/h, for the isotope's tabulated quadrupole moment Q (Stone, IAEA, INDC(NDS)-0833, 2021). A site's number counts its element's sites in the structure's order.", "The remaining notes are on the crystal's structure and ground state.", "The gap in r²SCAN is typically 20 to 30% too narrow, by our tests."], "caution": "Some of these results are doubtful; see the notes after them.", "structure": {"cell": {"a": 5.985, "b": 16.571, "c": 6.775}, "sites": [["Ca", "4c", 0.0429, 0.25, 0], ["Ca", "4d", 0.1864, 0.0798, 0.25], ["Ca", "4d", 0.4913, 0.7344, 0.25], ["Ca", "8e", 0.2916, 0.5751, 0.0086], ["As", "4d", 0.2927, 0.4072, 0.25], ["N", "4d", 0.0105, 0.4458, 0.25], ["N", "4d", 0.1352, 0.6744, 0.25], ["N", "4d", 0.4877, 0.4917, 0.25], ["N", "8e", 0.3603, 0.1554, 0.5333]], "relaxed_in": "r²SCAN", "starting_structure": "a guess, made by putting other elements into another crystal's structure, and relaxing or resizing it with learned potentials"}, "values": {"sites": {"Ca1": {"Vzz_1e21_V_per_m2": 7.24, "asymmetry": 0.68, "isotope": "43Ca", "quadrupole_coupling_size_MHz": 7.14, "highest_NQR_line_MHz": 1.46}, "Ca2": {"Vzz_1e21_V_per_m2": -3.82, "asymmetry": 0.85, "isotope": "43Ca", "quadrupole_coupling_size_MHz": 3.77, "highest_NQR_line_MHz": 0.745}, "Ca3": {"Vzz_1e21_V_per_m2": 5.05, "asymmetry": 0.76, "isotope": "43Ca", "quadrupole_coupling_size_MHz": 4.98, "highest_NQR_line_MHz": 1.0}, "Ca4": {"Vzz_1e21_V_per_m2": 4.33, "asymmetry": 0.39, "isotope": "43Ca", "quadrupole_coupling_size_MHz": 4.27, "highest_NQR_line_MHz": 0.901}, "As": {"Vzz_1e21_V_per_m2": -3.3, "asymmetry": 0.43, "Vzz_axis": "towards a neighbouring N", "isotope": "75As", "quadrupole_coupling_size_MHz": 24.8, "highest_NQR_line_MHz": 12.8}, "N1": {"Vzz_1e21_V_per_m2": 4.56, "asymmetry": 0.18, "isotope": "14N", "quadrupole_coupling_size_MHz": 2.25, "highest_NQR_line_MHz": 1.79}, "N2": {"Vzz_1e21_V_per_m2": 1.18, "asymmetry": 0.74, "isotope": "14N", "quadrupole_coupling_size_MHz": 0.585, "highest_NQR_line_MHz": 0.546}, "N3": {"Vzz_1e21_V_per_m2": 5.83, "asymmetry": 0.04, "isotope": "14N", "quadrupole_coupling_size_MHz": 2.88, "highest_NQR_line_MHz": 2.19}, "N4": {"Vzz_1e21_V_per_m2": 5.51, "asymmetry": 0.17, "isotope": "14N", "quadrupole_coupling_size_MHz": 2.72, "highest_NQR_line_MHz": 2.16}}}, "ground_state": {"method": "r²SCAN", "program": "dft", "energy_above_hull_meV_per_atom": 0, "magnetic_order": "none"}, "notes_on_the_results": {"notes": ["By Löwdin's projections, As's p orbital along the axis of Vzz holds 0.80 electrons, and the two across it 0.80 each on average. These counts move charge from anions to cations, so they compare only between sites with like neighbours, and to about 0.03 electron. In our tests an imbalance of under 0.2 electron followed the gradient poorly.", "Where the asymmetry is near 1, Vzz's sign and axis say little."]}, "run_times": {"this_property": ["r²SCAN single point with electric field gradients (44 atoms, 60 k-points): 18 s on 16 vCPUs (AMD EPYC).", "r²SCAN single point (44 atoms, 60 k-points): 35 s on 16 vCPUs (AMD EPYC).", "Together these used 14 vCPU-minutes."]}}